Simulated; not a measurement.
{"series": "Ions by the loss of H from HfCpHₙ, in the gas", "what_changes": "the number of H ligands, n", "about": "These values are gathered from the members' own records, and the series may have further members that aren't given here. A pair of members is compared in the methods that have both. The methods disagree on it if two put it in opposite orders, each by more than any stated margin, and it's otherwise too close to tell if one is within that margin. Signs are counted likewise. A percentage is null where the mean size is within the margin. Agreement between methods doesn't show that they're right.", "quantities": [{"quantity": "the threshold at 0 K of dissociative attachment, with the electron on what is lost, in eV", "methods_and_checks": ["A threshold is the least energy that an electron has to bring for the parts at rest, with no barrier or resonance calculated, and a negative one means that the step gives out energy. Single points in PySCF, in a triple-zeta basis with diffuse functions (quadruple zeta for CCSD(T)), on ωB97X-D3(BJ) structures, with a shared spin–orbit shift and, unless the value is vertical, zero-point energy. A member may never have been made. Each ion has the lowest form that any start reached. Other isomers weren't searched for, and may lie lower. Thresholds of attachment aren't checked against measurements."], "members": [{"member": "e⁻ + HfCpH → HfCp + H⁻", "note": "The methods disagree on the spin of HfCpH: the triplet is lower in r²SCAN-D4, by up to 0.05 eV. The relaxed HfCpH is taken as the singlet in every method. In ωB97M-V, HfCpH is a mixture of spins (⟨S²⟩ is 0.52, against 0.00 for a pure singlet), and no energy is corrected for that. Its own record has more doubts.", "ωB97M-V": 2.34, "PBE0-D3(BJ)": 2.42, "r²SCAN-D4": 2.42, "B2GP-PLYP-D3(BJ)": 2.52, "CCSD(T)": 2.22}, {"member": "e⁻ + HfCpH2 → HfCpH + H⁻", "note": "The methods disagree on the spin of HfCpH: the triplet is lower in r²SCAN-D4, by up to 0.05 eV. The relaxed HfCpH is taken as the singlet in every method. In ωB97M-V, HfCpH is a mixture of spins (⟨S²⟩ is 0.52, against 0.00 for a pure singlet), and no energy is corrected for that. Its own record has more doubts.", "ωB97M-V": 2.34, "PBE0-D3(BJ)": 2.47, "r²SCAN-D4": 2.47, "B2GP-PLYP-D3(BJ)": 2.59, "CCSD(T)": 2.4}, {"member": "e⁻ + HfCpH3 → HfCpH2 + H⁻", "ωB97M-V": 2.62, "PBE0-D3(BJ)": 2.64, "r²SCAN-D4": 2.57, "B2GP-PLYP-D3(BJ)": 2.79, "CCSD(T)": 2.64}], "agreement": {"margin": 0.05, "all methods": {"on_each_member's_sign": {"agree": 3, "disagree": 0}, "on_each_pair's_order": {"agree": 2, "disagree": 0, "too_close_to_tell": 1}}, "PBE0-D3(BJ) against ωB97M-V": {"on_each_member's_sign": {"agree": 3, "disagree": 0}, "on_each_pair's_order": {"agree": 2, "disagree": 0, "too_close_to_tell": 1}, "mean_difference": 0.0767, "mean_absolute_difference_as_percent_of_the_mean_size": 3.2, "mean_absolute_difference_in_changes_between_members_as_percent_of_their_mean_size": 39.3}, "r²SCAN-D4 against ωB97M-V": {"on_each_member's_sign": {"agree": 3, "disagree": 0}, "on_each_pair's_order": {"agree": 2, "disagree": 0, "too_close_to_tell": 1}, "mean_difference": 0.0533, "mean_absolute_difference_as_percent_of_the_mean_size": 3.6, "mean_absolute_difference_in_changes_between_members_as_percent_of_their_mean_size": 64.3}, "B2GP-PLYP-D3(BJ) against ωB97M-V": {"on_each_member's_sign": {"agree": 3, "disagree": 0}, "on_each_pair's_order": {"agree": 2, "disagree": 0, "too_close_to_tell": 1}, "mean_difference": 0.2, "mean_absolute_difference_as_percent_of_the_mean_size": 8.2, "mean_absolute_difference_in_changes_between_members_as_percent_of_their_mean_size": 28.6}, "CCSD(T) against ωB97M-V": {"on_each_member's_sign": {"agree": 3, "disagree": 0}, "on_each_pair's_order": {"agree": 2, "disagree": 0, "too_close_to_tell": 1}, "mean_difference": -0.0133, "mean_absolute_difference_as_percent_of_the_mean_size": 2.7, "mean_absolute_difference_in_changes_between_members_as_percent_of_their_mean_size": 64.3}}}, {"quantity": "the threshold at 0 K of dissociative ionisation, in eV", "methods_and_checks": ["A threshold is the least energy that an electron has to bring for the parts at rest, with no barrier or resonance calculated, and a negative one means that the step gives out energy. Single points in PySCF, in a triple-zeta basis with diffuse functions (quadruple zeta for CCSD(T)), on ωB97X-D3(BJ) structures, with a shared spin–orbit shift and, unless the value is vertical, zero-point energy. A member may never have been made. Each ion has the lowest form that any start reached. Other isomers weren't searched for, and may lie lower. The check that follows covers only the members that are marked as within it. On 16 measured thresholds of dissociative ionisation (of halomethanes, three hydrides and three carbonyls), ωB97M-V is off by a mean of 0.25 eV (2.1%), which passes the limit of 3% that was set beforehand, as do its trends."], "members": [{"member": "e⁻ + HfCpH → HfCp⁺ + H + 2 e⁻", "note": "The methods disagree on the spin of HfCpH: the triplet is lower in r²SCAN-D4, by up to 0.05 eV. The relaxed HfCpH is taken as the singlet in every method. The methods disagree on the spin of HfCp⁺: the triplet is lower in PBE0-D3(BJ) and r²SCAN-D4, by up to 0.08 eV. The relaxed HfCp⁺ is taken as the singlet in every method. Its own record has more doubts.", "ωB97M-V": 9.07, "PBE0-D3(BJ)": 8.91, "r²SCAN-D4": 9.0, "B2GP-PLYP-D3(BJ)": 8.96, "CCSD(T)": 9.1}, {"member": "e⁻ + HfCpH2 → HfCpH⁺ + H + 2 e⁻", "ωB97M-V": 9.34, "PBE0-D3(BJ)": 9.15, "r²SCAN-D4": 9.27, "B2GP-PLYP-D3(BJ)": 9.23, "CCSD(T)": 9.37}, {"member": "e⁻ + HfCpH3 → HfCpH2⁺ + H + 2 e⁻", "ωB97M-V": 9.7, "PBE0-D3(BJ)": 9.52, "r²SCAN-D4": 9.65, "B2GP-PLYP-D3(BJ)": 9.62, "CCSD(T)": 9.73}], "agreement": {"margin": 0.05, "all methods": {"on_each_member's_sign": {"agree": 3, "disagree": 0}, "on_each_pair's_order": {"agree": 3, "disagree": 0}}, "PBE0-D3(BJ) against ωB97M-V": {"on_each_member's_sign": {"agree": 3, "disagree": 0}, "on_each_pair's_order": {"agree": 3, "disagree": 0}, "mean_difference": -0.177, "mean_absolute_difference_as_percent_of_the_mean_size": 1.9, "mean_absolute_difference_in_changes_between_members_as_percent_of_their_mean_size": 4.8}, "r²SCAN-D4 against ωB97M-V": {"on_each_member's_sign": {"agree": 3, "disagree": 0}, "on_each_pair's_order": {"agree": 3, "disagree": 0}, "mean_difference": -0.0633, "mean_absolute_difference_as_percent_of_the_mean_size": 0.7, "mean_absolute_difference_in_changes_between_members_as_percent_of_their_mean_size": 3.2}, "B2GP-PLYP-D3(BJ) against ωB97M-V": {"on_each_member's_sign": {"agree": 3, "disagree": 0}, "on_each_pair's_order": {"agree": 3, "disagree": 0}, "mean_difference": -0.1, "mean_absolute_difference_as_percent_of_the_mean_size": 1.1, "mean_absolute_difference_in_changes_between_members_as_percent_of_their_mean_size": 4.8}, "CCSD(T) against ωB97M-V": {"on_each_member's_sign": {"agree": 3, "disagree": 0}, "on_each_pair's_order": {"agree": 3, "disagree": 0}, "mean_difference": 0.03, "mean_absolute_difference_as_percent_of_the_mean_size": 0.3, "mean_absolute_difference_in_changes_between_members_as_percent_of_their_mean_size": 0.0}}}, {"quantity": "the threshold at 0 K of dissociative attachment, with the electron on what remains, in eV", "methods_and_checks": ["A threshold is the least energy that an electron has to bring for the parts at rest, with no barrier or resonance calculated, and a negative one means that the step gives out energy. Single points in PySCF, in a triple-zeta basis with diffuse functions (quadruple zeta for CCSD(T)), on ωB97X-D3(BJ) structures, with a shared spin–orbit shift and, unless the value is vertical, zero-point energy. A member may never have been made. Each ion has the lowest form that any start reached. Other isomers weren't searched for, and may lie lower. Thresholds of attachment aren't checked against measurements."], "members": [{"member": "e⁻ + HfCpH → HfCp⁻ + H", "note": "The methods disagree on the spin of HfCpH: the triplet is lower in r²SCAN-D4, by up to 0.05 eV. The relaxed HfCpH is taken as the singlet in every method. In ωB97M-V, HfCpH is a mixture of spins (⟨S²⟩ is 0.52, against 0.00 for a pure singlet), and no energy is corrected for that. Its own record has more doubts.", "ωB97M-V": 2.87, "PBE0-D3(BJ)": 2.52, "r²SCAN-D4": 2.56, "B2GP-PLYP-D3(BJ)": 2.74, "CCSD(T)": 2.55}, {"member": "e⁻ + HfCpH2 → HfCpH⁻ + H", "note": "In the reference determinant of B2GP-PLYP-D3(BJ), HfCpH⁻ is a mixture of spins (⟨S²⟩ is 1.12, against 0.75 for a pure doublet), which makes B2GP-PLYP-D3(BJ) less sure.", "ωB97M-V": 2.8, "PBE0-D3(BJ)": 2.7, "r²SCAN-D4": 2.71, "B2GP-PLYP-D3(BJ)": 2.79, "CCSD(T)": 2.61}, {"member": "e⁻ + HfCpH3 → HfCpH2⁻ + H", "note": "The methods disagree on the spin of HfCpH2⁻: the triplet is lower in PBE0-D3(BJ) and r²SCAN-D4, by up to 0.13 eV. The relaxed HfCpH2⁻ is taken as the singlet in every method.", "ωB97M-V": 3.01, "PBE0-D3(BJ)": 2.84, "r²SCAN-D4": 2.86, "B2GP-PLYP-D3(BJ)": 2.87, "CCSD(T)": 2.83}], "agreement": {"margin": 0.05, "all methods": {"on_each_member's_sign": {"agree": 3, "disagree": 0}, "on_each_pair's_order": {"agree": 2, "disagree": 1}}, "PBE0-D3(BJ) against ωB97M-V": {"on_each_member's_sign": {"agree": 3, "disagree": 0}, "on_each_pair's_order": {"agree": 2, "disagree": 1}, "mean_difference": -0.207, "mean_absolute_difference_as_percent_of_the_mean_size": 7.1, "mean_absolute_difference_in_changes_between_members_as_percent_of_their_mean_size": 119.0}, "r²SCAN-D4 against ωB97M-V": {"on_each_member's_sign": {"agree": 3, "disagree": 0}, "on_each_pair's_order": {"agree": 2, "disagree": 1}, "mean_difference": -0.183, "mean_absolute_difference_as_percent_of_the_mean_size": 6.3, "mean_absolute_difference_in_changes_between_members_as_percent_of_their_mean_size": 104.8}, "B2GP-PLYP-D3(BJ) against ωB97M-V": {"on_each_member's_sign": {"agree": 3, "disagree": 0}, "on_each_pair's_order": {"agree": 2, "disagree": 0, "too_close_to_tell": 1}, "mean_difference": -0.0933, "mean_absolute_difference_as_percent_of_the_mean_size": 3.2, "mean_absolute_difference_in_changes_between_members_as_percent_of_their_mean_size": 61.9}, "CCSD(T) against ωB97M-V": {"on_each_member's_sign": {"agree": 3, "disagree": 0}, "on_each_pair's_order": {"agree": 2, "disagree": 1}, "mean_difference": -0.23, "mean_absolute_difference_as_percent_of_the_mean_size": 7.9, "mean_absolute_difference_in_changes_between_members_as_percent_of_their_mean_size": 66.7}}}]}